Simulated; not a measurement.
{"formula": "Ba4Sb6O19", "space_group": "I23", "property": "point defect", "of": {"defect": "interstitial Ba"}, "method": {"name": "r²SCAN supercell at one k-point, searched from several starting structures in PBEsol, relaxed in VASP, given its energies by single points in our DFT code, corrected for its size, and set against HSE06's band edges", "program": "VASP 6.6.1 for the supercells' structures, with our DFT code for their energies, our DFT code for the band edges and the permittivity, and pydefect 0.10.1 for the correction", "known_error": "This sort of defect wasn't checked systematically, but donors' levels deeper than 0.1 eV were 0.4 eV from measured ones on average, and anion vacancies' 0.6 eV; formation energies were 0.5 eV off for Schottky and Frenkel pairs, nearly all in halides, and a like calculation of neutral oxygen vacancies was 0.8 eV off. All those tests but the oxygen vacancies' had VASP's energies for the supercells, and not our DFT code's. The cells weren't relaxed again in our DFT code, which would usually change the energies only slightly."}, "notes": ["Only a few of its possible places were calculated, so a lower one may have been missed. Only the nearest neighbours are listed, so longer bonds may be left out. HSE06 often makes so wide a gap too narrow, by a few tenths of an eV or, in the widest, by over 2 eV, so levels may lie further from one edge or both than is given, and one just inside the true gap may be missed. The edges' error also passes into the formation energies of charged states, and of those with a shallow or localised carrier.", "The remaining notes are on the crystal's structure and ground state.", "The gap in r²SCAN is typically 20 to 30% too narrow, by our tests."], "caution": "Some of these results are doubtful; see the notes after them.", "values": {"host_band_gap_eV": 2.78, "stable_charges": [2, 1], "further_charges_may_be_stable": true, "transition_levels": [{"charges": "+2/+1", "above_valence_band_eV": null, "below_conduction_band_eV": null}], "formation_energy_with_fermi_level_at_valence_band_top_eV": {"+2": -2.55, "+1": null}, "formation_energy_with_fermi_level_in_mid_gap_eV": 0.23, "growth_for_these_energies": {"favours_the_defect": "most", "chemical_potentials_from_elements_at_0_K_eV": {"Ba": -3.99}, "in_equilibrium_with": ["solid Ba₄Sb₂O₉ (structure by analogy)", "solid Ba₂Sb₂O₅ from the Materials Project"]}, "opposite_growth": {"chemical_potentials_from_elements_at_0_K_eV": {"Ba": -5.15}, "in_equilibrium_with": ["O₂ gas at 1000 K and 1 bar", "solid BaSb₂O₆ from the Materials Project"], "adds_to_formation_energy_eV": 1.16}, "unpaired_electrons": {"+2": 0, "+1": 1}}, "structure": {"cell": {"a": 9.558}, "sites": [["Ba", "8c", 0.1518, 0.1518, 0.1518], ["Sb", "12e", 0.1596, 0.5, 0], ["O", "2a", 0, 0, 0], ["O", "12d", 0.363, 0, 0], ["O", "24f", 0.0179, 0.2907, 0.6575]], "relaxed_in": "r²SCAN", "starting_structure": "a calculated one from the Alexandria database"}, "ground_state": {"method": "r²SCAN", "program": "our DFT code", "energy_above_hull_meV_per_atom": 0, "magnetic_order": "none"}, "notes_on_the_results": {"notes": ["Charges from +2 to 0 were calculated, in a supercell of 58 atoms whose images lie 9.6 Å apart. There, at one k-point, VASP relaxed five defect structures with PBEsol, and then, with r²SCAN, the best at each charge that the defect held. A relaxation stops, often at its first step in the second functional, once it is predicted to gain under 4 meV more in the first or 8 meV in the second, and that gain is counted. One that runs out of steps may have up to 50 meV left. The size correction (after Kumagai and Oba) uses a static permittivity of 10.2.", "Aligned by the mean electrostatic potential, HSE06's valence-band top lies 0.72 eV below r²SCAN's, and its conduction-band bottom 0.32 eV above r²SCAN's, whose gap is 1.74 eV with the supercell's settings. These values leave out spin–orbit coupling, which narrows the ground state's gap by 0.02 eV. Unless it is said below, a deep level stays put while those edges move, so its depth changes by that edge's shift.", "The formation energies and levels are from single points in our DFT code with r²SCAN, at the same k-point, on the structures that VASP relaxed: the perfect cell's and the defect's at a charge of +2, and also as the trapped electron distorts it. The elements' energies are our DFT code's too, as the chemical potentials are. The structures, the spins, the orbitals that decide which states count and the band masses are VASP's. So are r²SCAN's own gap and band edges above.", "It isn't known whether the defect can turn negative.", "At a charge of +2, it has 7 O at 2.53 to 2.92 Å. At a charge of +1 the defect has the localised electron. 26% of its orbital is on one Sb, with 28% in all on three O nearby. The Sb's 6 bonds to O, of 1.97 to 2.00 Å, lengthen by between 0.05 and 0.16 Å.", "These further numbers aren't settled. The distortion that traps the electron costs 1.07 eV, so that its light would peak at 1.57 eV.", "At a charge of +1 the electron is loosely trapped. In our tests such ones came out up to 1.1 eV deeper than in HSE06, so that charge's energy and levels aren't settled. Whether a charge more negative than +1 is stable isn't known, since that turns on an energy that this method can't give.", "These numbers aren't settled, and are only for information. With the Fermi level at the valence-band top, the formation energy came out at 0.09 eV at a charge of +1 and 2.82 eV or less at 0. A bound isn't a run's energy, but that of the next charge with a weakly bound carrier added. A localised carrier's energy is from an orbital of the distorted cell without it, and moves with its band edge from r²SCAN to HSE06. Counted from the valence-band top, the runs put the level (+2/+1) at 2.64 eV.", "O₂ is taken as no richer than at 1000 K and 1 bar, and all else is at 0 K. With the Fermi level less than 1.27 eV above the valence-band top its energy is below zero, so it would form until it had pushed the Fermi level back."]}, "run_times": {"this_property": ["Our DFT code, HSE06 single point (29 atoms, 3×3×3 k-mesh): 60 s on 16 vCPUs (Intel Xeon).", "Our DFT code, r²SCAN single point with band energies, 2 runs (29 atoms, 4×4×4 k-mesh): 27 s (bands at 4 k-points) and 2.3 min (bands at 12 k-points) on 4 vCPUs (Intel Xeon).", "Our DFT code, r²SCAN DFPT Γ-point phonons, permittivity and Born charges with their ground state (29 atoms, 32 k-points, 32-point k-mesh for the field's response in a reduced basis): 14 min on 16 vCPUs (Intel Xeon).", "pydefect, finite-size charge corrections, 9 runs: 2 to 6 s each on 4 vCPUs, summing to 36 s.", "Our DFT code, r²SCAN single point, 3 runs (1 k-point): from 56 s (58 atoms) to 65 s (59 atoms, charged cell) on 4 vCPUs (Intel Xeon), summing to 3.0 min.", "Its runs, timed or not, include those on the perfect crystal, and any on an element, but not those behind its hull of competing phases."]}}